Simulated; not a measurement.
{"material": "amorphous SiO₂/largely crystalline HfO₂ with an oxide layer of 75% Ga and 25% Y", "family": "dipole layers between amorphous silica and largely crystalline hafnia", "design": {"dopant": "Ga", "codopant": "Y", "share": 25}, "added_cations_1e14_per_cm2": {"Ga": 5.44, "Y": 1.81}, "method": "Learned potentials made this structure. NEP89 quenched the two films, and PET-MAD relaxed them, and then, with every mass set to 25 u, melted the middle of the stack at 5000 K, held it at 3200 K for 4.5 ps, cooled it to 1400 K in 9 ps and then to 100 K, and relaxed it. r²SCAN at 500 eV (PAW, Γ point, dipole correction) then relaxed it for up to 12 steps, towards 0.12 eV/Å. Atoms tagged 0 stayed where the potentials put them, and those tagged 2 moved as one body. The undoped stacks' and crystalline oxides' values were calculated beforehand in the DFT code, with the same PAW files. A threshold shift is the vacuum step of a blank, which is the same stack with a layer of HfO₂, less this stack's.", "check_against_measurements": "This method missed its check: for six elements, differences between mean shifts were 0.32 V off, where 0.25 was allowed and predicting no change gives 0.44. That supports a large change's direction, and not its size. The other quantities are unchecked. No measured shift was compared for Ga. Measured with Y alone, in other stacks: −0.14 V for 0.1 nm of its oxide, and −0.22 V for 0.7 nm (Zheng et al., IEEE Transactions on Electron Devices, 2022).", "limits": "There is no silicon channel, gate metal or fixed charge, and the layer was put at the interface by hand. The potentials have no explicit long-range electrostatics. PET-MAD's energies favour large dipoles more than r²SCAN's do, so it probably exaggerates differences between layers. The slab's free faces can set its gap. The melt's height is fixed by an assumed volume for each oxide, which the added thickness mostly repeats.", "note": "This is one small glass. Its step scatters from glass to glass by 0.6 to 1.2 V, depending on the layer, so only the mean of many is a prediction. A state's shares are as the DFT code divides it among the atoms, and another division would give other shares.", "zero_of_the_shifts": "The blank only adds HfO₂ to HfO₂, which should shift nothing, yet its vacuum step lies 0.26 ± 0.05 V from that of the stack with no layer, for an unknown cause. So the zero of these shifts is unsure by about that much, and those from the blank were mostly more negative than the measured ones. This layer's mean shift is negative from the blank and positive from the stack with no layer, so the calculation doesn't show which way it moves a threshold.", "threshold_shift_of_all_cells_V": {"mean": -0.03, "standard_error": 0.063, "cells": 128, "mean_from_the_stack_with_no_layer": 0.234}, "r2SCAN": {"vacuum_step_hafnia_less_silica_eV": -1.203, "slab_gap_eV": 4.409, "highest_filled_state_shares": {"O": 0.95, "Si": 0.0, "Hf": 0.03, "Ga": 0.02, "Y": 0.0}, "lowest_empty_state_shares": {"O": 0.41, "Si": 0.0, "Hf": 0.56, "Ga": 0.02, "Y": 0.0}, "threshold_shift_V": -0.619, "largest_force_left_eV_per_angstrom": 0.115, "dopants": {"Ga": {"effective_coordination_number": 4.03, "oxygen_bond_angstrom": 1.871, "share_of_its_oxygens_on_Si": 0.37, "share_of_its_oxygens_on_Hf": 0.53}, "Y": {"effective_coordination_number": 4.7, "oxygen_bond_angstrom": 2.281, "share_of_its_oxygens_on_Si": 0.42, "share_of_its_oxygens_on_Hf": 0.42}}, "Si_O_Si_bridges": 42, "oxygens_on_one_Si": 12, "O_O_bonds": 0}, "structure_from_the_learned_potentials": {"cell_angstrom": [10.5, 10.5, 29.0], "elements": "O O Si O O O O O O Si Si Si Si O O Si O Si O O O Si Si O O Si O O Si O O O O Si O Si Si O O Si O O O O O O O O Si O O O Si O O O O Si Si Si Si O Si Si O O O O O Si O O Hf O O Hf O Hf Hf O O O Hf Hf O O Hf O Hf O Hf O O O Hf O Hf O O O O O Hf O O O O O O O O O O O O O O O O Hf O O Hf Hf O O O Hf O O Hf Hf O O O Hf O O Hf Hf O Hf Hf Hf O Ga Ga O Ga Ga O O O O Y O O O O Ga O Y O Ga", "tags": "11001001010010001110111011101010100111100110100101100101011000010011101021212121212121112222221211111221222211121111211111121122221122221221212211111111111111111111", "positions_angstrom": [[9.666, 2.761, 13.173], [4.277, 8.891, 9.923], [0.344, 5.976, 6.335], [9.718, 9.804, 5.524], [3.63, 3.741, 10.649], [4.152, 6.838, 8.022], [7.251, 0.693, 5.408], [9.215, 4.27, 11.141], [0.529, 8.757, 7.642], [6.345, 8.959, 12.349], [0.458, 9.596, 9.014], [3.5, 6.407, 6.595], [5.801, 6.137, 11.789], [6.832, 5.11, 6.885], [0.654, 3.058, 8.066], [5.507, 4.121, 6.753], [7.058, 0.113, 9.814], [9.361, 8.42, 11.313], [7.937, 5.624, 9.278], [6.113, 8.684, 8.027], [1.914, 2.06, 10.269], [5.051, 3.725, 9.901], [8.462, 5.632, 10.805], [4.323, 5.068, 6.138], [0.793, 0.617, 12.859], [2.377, 0.34, 13.107], [5.761, 7.734, 11.44], [5.189, 3.599, 8.261], [0.626, 2.046, 9.352], [5.562, 2.706, 5.881], [7.413, 5.876, 11.989], [8.28, 10.356, 7.611], [5.93, 0.022, 12.032], [6.818, 10.139, 8.294], [4.544, 0.043, 5.491], [2.595, 2.854, 11.492], [5.77, 2.18, 17.22], [5.883, 8.639, 13.873], [9.646, 9.22, 9.937], [5.759, 1.071, 6.045], [3.595, 9.379, 7.642], [2.729, 7.185, 11.114], [5.702, 2.327, 10.438], [9.48, 6.137, 7.264], [1.612, 3.962, 12.192], [8.721, 3.647, 7.615], [3.735, 7.748, 5.633], [1.696, 9.253, 9.949], [0.486, 8.895, 6.008], [9.876, 2.03, 10.379], [9.6, 6.808, 10.96], [1.92, 6.02, 6.812], [4.563, 8.34, 8.446], [7.747, 1.94, 11.802], [1.916, 9.595, 5.563], [5.584, 5.155, 10.483], [0.292, 7.362, 5.438], [2.939, 8.736, 10.83], [6.577, 1.099, 11.0], [8.717, 0.44, 6.14], [3.476, 9.358, 6.014], [0.119, 4.393, 5.856], [10.071, 3.192, 6.85], [9.15, 2.73, 11.617], [9.642, 1.796, 6.138], [0.574, 0.648, 8.638], [3.023, 9.656, 12.168], [3.089, 1.757, 12.591], [4.96, 5.923, 13.128], [8.234, 5.179, 7.752], [7.962, 8.852, 11.989], [5.866, 0.78, 7.641], [6.736, 5.795, 22.066], [8.369, 0.334, 14.095], [4.988, 6.909, 21.775], [6.685, 6.935, 17.828], [6.735, 4.422, 23.538], [4.906, 4.448, 19.451], [1.489, 3.132, 23.166], [8.763, 10.407, 17.628], [3.238, 4.423, 23.536], [8.258, 7.707, 18.924], [8.488, 8.382, 23.162], [2.729, 3.395, 16.615], [1.49, 9.637, 21.579], [1.307, 0.164, 17.546], [8.248, 4.216, 19.395], [2.509, 7.084, 13.966], [3.236, 5.795, 22.063], [3.237, 9.672, 23.538], [10.238, 0.549, 22.062], [10.237, 4.425, 23.538], [3.238, 1.982, 23.592], [6.738, 7.232, 23.59], [1.642, 9.762, 19.374], [1.489, 4.386, 21.582], [10.076, 6.744, 18.332], [10.078, 5.263, 19.824], [4.972, 5.845, 18.032], [3.287, 5.583, 20.049], [7.583, 7.297, 16.062], [8.486, 4.387, 21.583], [8.488, 3.131, 23.165], [1.838, 7.991, 16.478], [10.238, 1.984, 23.59], [3.237, 7.231, 23.588], [4.988, 1.66, 21.775], [10.238, 7.234, 23.59], [8.973, 2.513, 18.998], [4.564, 7.438, 16.04], [1.509, 6.142, 18.42], [8.486, 9.636, 21.578], [6.324, 3.228, 18.447], [10.315, 0.388, 19.864], [2.621, 5.329, 16.294], [6.002, 8.73, 18.11], [8.487, 6.911, 21.774], [3.295, 8.624, 18.833], [6.698, 5.511, 19.93], [8.251, 2.334, 14.815], [0.099, 8.442, 19.22], [6.837, 0.096, 19.967], [10.193, 1.539, 17.818], [6.737, 0.546, 22.065], [0.995, 3.174, 17.96], [3.208, 0.424, 19.993], [10.237, 9.675, 23.531], [1.489, 8.382, 23.162], [4.987, 9.633, 21.581], [1.489, 1.663, 21.775], [8.615, 9.63, 19.44], [1.644, 4.462, 19.448], [4.988, 4.384, 21.58], [6.738, 1.982, 23.591], [6.738, 9.673, 23.537], [4.988, 8.379, 23.164], [9.697, 2.111, 16.01], [8.487, 1.662, 21.774], [3.237, 0.546, 22.066], [3.322, 7.049, 17.501], [1.487, 6.912, 21.773], [4.978, 10.023, 19.284], [10.236, 5.797, 22.066], [4.988, 3.131, 23.164], [5.069, 0.916, 17.937], [8.63, 5.733, 15.766], [10.027, 10.074, 13.616], [3.316, 3.44, 18.739], [1.419, 9.684, 15.903], [0.737, 3.596, 13.817], [0.348, 5.376, 14.126], [10.208, 6.491, 16.329], [6.892, 1.602, 16.159], [1.754, 2.827, 15.055], [1.253, 6.379, 12.302], [10.429, 8.549, 12.522], [7.993, 4.286, 14.988], [10.17, 9.421, 15.327], [2.558, 10.396, 14.662], [4.415, 7.326, 14.226], [8.344, 5.395, 17.757], [7.806, 9.586, 15.805], [4.644, 2.974, 16.374], [1.377, 6.437, 15.348]]}, "structure_after_r2SCAN": {"cell_angstrom": [10.5, 10.5, 29.0], "elements": "O O Si O O O O O O Si Si Si Si O O Si O Si O O O Si Si O O Si O O Si O O O O Si O Si Si O O Si O O O O O O O O Si O O O Si O O O O Si Si Si Si O Si Si O O O O O Si O O Hf O O Hf O Hf Hf O O O Hf Hf O O Hf O Hf O Hf O O O Hf O Hf O O O O O Hf O O O O O O O O O O O O O O O O Hf O O Hf Hf O O O Hf O O Hf Hf O O O Hf O O Hf Hf O Hf Hf Hf O Ga Ga O Ga Ga O O O O Y O O O O Ga O Y O Ga", "tags": "11001001010010001110111011101010100111100110100101100101011000010011101021212121212121112222221211111221222211121111211111121122221122221221212211111111111111111111", "positions_angstrom": [[9.812, 2.598, 13.135], [4.297, 8.868, 9.926], [0.344, 5.976, 6.335], [9.718, 9.804, 5.524], [3.655, 3.697, 10.578], [4.152, 6.838, 8.022], [7.251, 0.693, 5.408], [9.308, 4.207, 11.202], [0.529, 8.757, 7.642], [6.42, 8.829, 12.301], [0.458, 9.596, 9.014], [3.5, 6.407, 6.595], [5.907, 6.03, 11.732], [6.832, 5.11, 6.885], [0.654, 3.058, 8.066], [5.507, 4.121, 6.753], [7.09, 0.077, 9.816], [9.445, 8.342, 11.308], [8.003, 5.574, 9.3], [6.113, 8.684, 8.027], [1.837, 2.082, 10.331], [5.099, 3.642, 9.889], [8.564, 5.564, 10.811], [4.323, 5.068, 6.138], [1.018, 0.554, 12.923], [2.609, 0.307, 13.111], [5.835, 7.62, 11.354], [5.189, 3.599, 8.261], [0.598, 2.044, 9.35], [5.562, 2.706, 5.881], [7.512, 5.808, 11.988], [8.28, 10.356, 7.611], [6.01, -0.092, 12.043], [6.818, 10.139, 8.294], [4.544, 0.043, 5.491], [2.666, 2.828, 11.484], [6.093, 1.827, 17.171], [5.966, 8.451, 13.801], [9.677, 9.171, 9.941], [5.759, 1.071, 6.045], [3.595, 9.379, 7.642], [2.681, 7.171, 11.054], [5.722, 2.239, 10.439], [9.48, 6.137, 7.264], [1.743, 3.947, 12.252], [8.721, 3.647, 7.615], [3.735, 7.748, 5.633], [1.72, 9.304, 9.948], [0.486, 8.895, 6.008], [9.802, 1.976, 10.318], [9.7, 6.734, 10.945], [1.92, 6.02, 6.812], [4.563, 8.34, 8.446], [7.767, 1.882, 11.848], [1.916, 9.595, 5.563], [5.698, 5.034, 10.458], [0.292, 7.362, 5.438], [2.946, 8.724, 10.808], [6.611, 1.028, 11.029], [8.717, 0.44, 6.14], [3.476, 9.358, 6.014], [0.119, 4.393, 5.856], [10.071, 3.192, 6.85], [9.179, 2.649, 11.626], [9.642, 1.796, 6.138], [0.574, 0.648, 8.638], [3.146, 9.594, 12.156], [3.267, 1.72, 12.513], [5.055, 5.73, 13.04], [8.234, 5.179, 7.752], [8.036, 8.728, 11.967], [5.866, 0.78, 7.641], [7.28, 5.359, 22.056], [8.675, 0.085, 14.135], [5.531, 6.472, 21.765], [7.252, 6.626, 17.647], [7.278, 3.986, 23.528], [5.434, 4.138, 19.407], [2.032, 2.695, 23.156], [9.276, 10.081, 17.636], [3.782, 3.986, 23.527], [8.73, 7.394, 18.868], [9.031, 7.945, 23.152], [3.092, 3.122, 16.501], [2.033, 9.2, 21.569], [1.792, -0.128, 17.552], [8.792, 3.889, 19.373], [2.706, 6.905, 13.939], [3.779, 5.359, 22.053], [3.78, 9.236, 23.528], [10.781, 0.112, 22.052], [10.78, 3.988, 23.529], [3.781, 1.545, 23.583], [7.281, 6.795, 23.581], [2.17, 9.412, 19.34], [2.032, 3.95, 21.572], [10.56, 6.402, 18.395], [10.613, 4.874, 19.833], [5.526, 5.624, 18.064], [3.804, 5.202, 20.044], [8.129, 7.005, 15.889], [9.029, 3.95, 21.573], [9.031, 2.695, 23.156], [2.392, 7.799, 16.491], [10.781, 1.547, 23.58], [3.78, 6.794, 23.578], [5.531, 1.224, 21.765], [10.781, 6.798, 23.58], [9.393, 2.14, 18.964], [5.002, 7.037, 15.968], [2.015, 5.8, 18.408], [9.029, 9.2, 21.568], [6.691, 2.89, 18.322], [10.854, 0.044, 19.855], [3.022, 5.072, 16.204], [6.588, 8.474, 17.861], [9.03, 6.474, 21.764], [3.85, 8.258, 18.818], [7.227, 5.063, 19.957], [8.561, 2.068, 14.878], [0.601, 8.091, 19.277], [7.354, -0.329, 19.945], [10.647, 1.217, 17.785], [7.28, 0.109, 22.055], [1.466, 2.844, 17.917], [3.743, 0.019, 19.985], [10.78, 9.238, 23.522], [2.032, 7.945, 23.152], [5.53, 9.197, 21.571], [2.032, 1.226, 21.765], [9.163, 9.282, 19.439], [2.17, 4.113, 19.421], [5.532, 3.948, 21.57], [7.281, 1.545, 23.581], [7.281, 9.236, 23.527], [5.531, 7.943, 23.154], [10.07, 1.786, 15.996], [9.03, 1.226, 21.764], [3.78, 0.109, 22.056], [3.811, 6.7, 17.475], [2.03, 6.475, 21.763], [5.511, 9.621, 19.216], [10.78, 5.36, 22.056], [5.532, 2.694, 23.154], [5.452, 0.565, 17.944], [9.291, 5.515, 15.513], [10.343, 9.914, 13.666], [3.813, 3.214, 18.573], [1.875, 9.457, 15.875], [0.849, 3.458, 13.819], [0.373, 5.25, 14.227], [10.7, 6.342, 16.42], [7.25, 1.22, 16.171], [1.976, 2.731, 14.976], [1.345, 6.306, 12.321], [10.554, 8.445, 12.487], [8.404, 4.012, 15.116], [10.633, 9.179, 15.313], [2.902, 10.36, 14.649], [4.65, 7.106, 14.197], [8.874, 5.101, 17.773], [8.184, 9.341, 15.893], [4.973, 2.539, 16.239], [1.768, 6.27, 15.403]]}, "run_times": ["melt and quench of 2 cells with the learned potential PET-MAD, 64 runs (164 atoms): 2,656 to 9,174 s each on 4 vCPUs (AMD EPYC, Intel Xeon).", "r²SCAN relaxation, 128 runs (164 atoms): 116 to 869 s each on 16 vCPUs (AMD EPYC, Intel Xeon).", "HSE06 single point, 4 runs (164 atoms): 796 to 1,583 s each on 16 vCPUs (Intel Xeon)."]}